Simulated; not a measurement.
{"material": "CuZn(110) on CaWO₄(001) (scheelite structure)", "family": "metal films on oxides and halides", "design": {"metal": "CuZn(110)", "substrate": "CaWO4(001)"}, "interface": "CuZn(110) on CaWO₄(001) (scheelite structure)", "metal_structure": "caesium chloride", "model": "A clean film on a clean face, at 0 K. It is strained to a common cell with at least six of its atoms to a layer, and never to a smaller one or a multiple of that, even where the two lattices match, so it usually meets the face at many different sites. The work of adhesion is the work to part them, or twice the metal's surface energy if that is less. The contact angle follows from it by the Young–Dupré equation.", "method": "r²SCAN+rVV10 with PAW at 450 eV, in the DFT code. The learned potential PET-MAD searched for the face's reconstruction and the film's placing, and DFT relaxed the lowest that it found, with the ceramic's lower half held and the film's outer layers rigid. There is no dipole correction. Each material's crystal and surface energy, and an insulator's band edges, were calculated once beforehand, and aren't among this design's timed runs.", "check_against_measurements": {"summary": "The work of adhesion was compared with published wetting, mostly read at second hand (Harding 1970, Ogino 1973, Li 1992, Gladkikh 2015, and others). Nearly all is of liquid drops, whose works were divided by 0.78, the median ratio of the liquids' measured tensions to the calculated surface energies. On 46 pairs, changes were 0.73 J/m² off, against 0.84 for predicting none, but changes of substrate alone were no better than predicting none, and Fe, Co and Ni on silica came out about 1 J/m² too low. So the least change is supported only for a change of metal. A single contact angle, fitted to all pairs, does better, at 0.60. Pairs that reacted in the laboratory were left out, though some are allowed here, such as Ti on MgO. The angle was not scored, and the height and the barrier are unchecked. Three pairs that were found later, on Y₂O₃ and BaTiO₃, were missed by 0.4 to 0.6 J/m², and leave those figures nearly as they are. Only 16 of the listed crystals were compared, so the rest are unchecked, as are films of Sb, Bi and compounds.", "properties": {"work of adhesion": {"bar": "missed, with an error in a change of 0.73 J/m² where at most 0.45 was allowed, and 73% of signs right where 80% were needed", "least_change_taken_as_resolved": "0.8 J/m²"}}, "failed": {"a work of adhesion's change between two substrates": "an error in a change of 0.68 J/m², against a bar of 0.45 and 0.60 for predicting no change"}}, "warnings": ["There is no Hubbard U, and no spin unless the metal is a magnet, so electrons that pass to the oxide's cations are poorly described.", "The film is perfectly ordered, and none of its elements is let gather at a face. Its contact angle is only formal."], "work_of_adhesion_J_per_m2": 0.43, "work_to_part_J_per_m2": 0.43, "work_to_part_before_sides_relax_J_per_m2": 0.5, "work_to_part_by_PET_MAD_J_per_m2": 0.24, "given_back_as_sides_relax_J_per_m2": {"film": 0.04, "ceramic": 0.04}, "contact_angle_degrees": 137, "metal_surface_energy_J_per_m2": 1.61, "ceramic_surface_energy_mean_of_both_faces_J_per_m2": 0.75, "first_layer_above_highest_ceramic_atom_angstrom": 2.4, "first_layer_to_nearest_ceramic_atom": {"Cu–O": {"least_angstrom": 2.32, "mean_angstrom": 3.0, "film_atoms": 9, "film_atoms_near_the_least": 2, "near_means_within_angstrom": 0.35}, "Cu–Ca": {"least_angstrom": 3.52, "mean_angstrom": 3.98, "film_atoms": 9, "film_atoms_near_the_least": 4, "near_means_within_angstrom": 0.35}, "Cu–W": {"least_angstrom": 3.73, "mean_angstrom": 4.23, "film_atoms": 9, "film_atoms_near_the_least": 4, "near_means_within_angstrom": 0.35}, "Zn–O": {"least_angstrom": 2.27, "mean_angstrom": 2.82, "film_atoms": 9, "film_atoms_near_the_least": 2, "near_means_within_angstrom": 0.35}, "Zn–Ca": {"least_angstrom": 3.48, "mean_angstrom": 3.96, "film_atoms": 9, "film_atoms_near_the_least": 4, "near_means_within_angstrom": 0.35}, "Zn–W": {"least_angstrom": 3.59, "mean_angstrom": 4.01, "film_atoms": 9, "film_atoms_near_the_least": 5, "near_means_within_angstrom": 0.35}}, "in_the_top_angstrom_of_a_cell_of_the_bare_face": "2 O", "area_angstrom2": 108.8, "film_principal_strains": [0.0363, -0.023], "angle_as_laid_between_film_shortest_in_plane_bond_and_face_shortest_repeat_degrees": 0.0, "k_mesh": [5, 2, 1], "electron_barrier_with_HSE06_edges_eV": 1.3, "ceramic_HSE06_gap_on_its_mesh_eV": 5.69, "barrier_range_over_the_middle_atoms_eV": 0.19, "barrier_definition": "The bulk's HSE06 conduction edge, lined up on the electrostatic potential at the slab's middle atoms, less the slab's r²SCAN+rVV10 Fermi level. The range is the span of those atoms' line-ups. That span is between single sites of a thin, relaxed slab, and isn't the mean's error. In 173 test designs the innermost atoms alone moved the mean by at most about 0.25 eV.", "bulk_HSE06_and_r2SCAN_edges_seconds_on_16_CPUs": 57, "crystals": ["CaWO₄ is indexed in I41/a, with a = 5.217 Å, c = 11.261 Å, as DFT relaxed it. It started from the Crystallography Open Database's entry 9009627, which PET-MAD relaxed first.", "CuZn is indexed in Pm-3m, with a = 2.906 Å, as DFT relaxed it. It started from the Crystallography Open Database's entry 9008814, which PET-MAD relaxed first."], "structure_relaxed_by_PET_MAD": {"cell_angstrom": [[5.217, 0.0, 0.0], [0.0, 20.866, 0.0], [0.0, 0.0, 29.996]], "elements": ["O", "O", "O", "O", "O", "O", "O", "O", "Ca", "Ca", "Ca", "Ca", "W", "W", "W", "W", "O", "O", "O", "O", "O", "O", "O", "O", "O", "O", "O", "O", "O", "O", "O", "O", "Ca", "Ca", "Ca", "Ca", "W", "W", "W", "W", "O", "O", "O", "O", "O", "O", "O", "O", "O", "O", "O", "O", "O", "O", "O", "O", "Ca", "Ca", "Ca", "Ca", "W", "W", "W", "W", "O", "O", "O", "O", "O", "O", "O", "O", "O", "O", "O", "O", "O", "O", "O", "O", "Ca", "Ca", "Ca", "Ca", "W", "W", "W", "W", "O", "O", "O", "O", "O", "O", "O", "O", "Zn", "Zn", "Zn", "Zn", "Zn", "Zn", "Zn", "Zn", "Zn", "Cu", "Cu", "Cu", "Cu", "Cu", "Cu", "Cu", "Cu", "Cu", "Zn", "Zn", "Zn", "Zn", "Zn", "Zn", "Zn", "Zn", "Zn", "Cu", "Cu", "Cu", "Cu", "Cu", "Cu", "Cu", "Cu", "Cu", "Zn", "Zn", "Zn", "Zn", "Zn", "Zn", "Zn", "Zn", "Zn", "Cu", "Cu", "Cu", "Cu", "Cu", "Cu", "Cu", "Cu", "Cu", "Zn", "Zn", "Zn", "Zn", "Zn", "Zn", "Zn", "Zn", "Zn", "Cu", "Cu", "Cu", "Cu", "Cu", "Cu", "Cu", "Cu", "Cu"], "positions_angstrom": [[4.069, 0.885, 5.5], [4.069, 6.101, 5.5], [4.069, 11.318, 5.5], [4.069, 16.534, 5.5], [1.153, 4.341, 5.501], [1.153, 9.557, 5.501], [1.153, 14.774, 5.501], [1.153, 19.99, 5.501], [2.61, 2.612, 6.505], [2.61, 7.829, 6.505], [2.61, 13.045, 6.505], [2.61, 18.262, 6.505], [0.002, 0.004, 6.503], [0.002, 5.221, 6.503], [0.002, 10.437, 6.503], [0.002, 15.654, 6.503], [4.304, 3.931, 7.402], [4.304, 9.147, 7.402], [4.304, 14.364, 7.402], [4.304, 19.58, 7.402], [0.915, 1.295, 7.402], [0.915, 6.512, 7.402], [0.915, 11.728, 7.402], [0.915, 16.945, 7.402], [3.473, 1.25, 8.287], [3.473, 6.466, 8.287], [3.473, 11.683, 8.287], [3.473, 16.899, 8.287], [1.745, 3.975, 8.285], [1.745, 9.191, 8.285], [1.745, 14.408, 8.285], [1.745, 19.624, 8.285], [0.001, 2.611, 9.237], [0.001, 7.827, 9.237], [0.001, 13.044, 9.237], [0.001, 18.26, 9.237], [2.61, 0.003, 9.245], [2.61, 5.219, 9.245], [2.61, 10.436, 9.245], [2.61, 15.652, 9.245], [3.867, 4.403, 10.221], [3.867, 9.62, 10.221], [3.867, 14.836, 10.221], [3.867, 20.053, 10.221], [1.349, 0.814, 10.221], [1.349, 6.03, 10.221], [1.349, 11.247, 10.221], [1.349, 16.463, 10.221], [1.364, 3.425, 11.148], [1.36, 8.647, 11.157], [1.344, 13.848, 11.202], [1.341, 19.066, 11.187], [3.851, 1.786, 11.151], [3.876, 7.016, 11.18], [3.868, 12.231, 11.196], [3.856, 17.435, 11.162], [-0.018, -0.007, 12.067], [0.018, 5.217, 12.059], [0.013, 10.441, 12.071], [-0.014, 15.636, 12.075], [2.607, 2.605, 12.118], [2.621, 7.847, 12.124], [2.608, 13.039, 12.156], [2.596, 18.234, 12.13], [1.718, 1.37, 13.083], [1.777, 6.606, 13.118], [1.758, 11.804, 13.147], [1.712, 17.013, 13.11], [3.505, 3.838, 13.079], [3.506, 9.064, 13.107], [3.456, 14.274, 13.146], [3.441, 19.472, 13.128], [0.922, 3.93, 13.94], [0.936, 9.144, 13.947], [0.867, 14.348, 14.08], [0.812, 19.6, 14.07], [4.299, 1.283, 13.956], [4.408, 6.481, 14.055], [4.348, 11.716, 14.054], [4.287, 16.925, 13.95], [2.582, 0.014, 14.902], [2.646, 5.192, 14.877], [2.635, 10.403, 14.947], [2.588, 15.655, 14.956], [0.001, 2.612, 14.775], [0.096, 7.823, 14.842], [0.0, 13.022, 14.933], [-0.082, 18.242, 14.845], [1.16, 1.778, 15.816], [1.339, 7.08, 15.896], [1.171, 12.17, 15.969], [1.068, 17.374, 15.855], [4.066, 3.462, 15.814], [4.176, 8.696, 15.866], [4.031, 13.851, 15.972], [3.894, 18.973, 15.914], [5.181, 2.53, 18.29], [6.826, 0.217, 18.28], [8.679, 4.832, 18.265], [5.137, 9.516, 18.267], [6.954, 7.122, 18.026], [8.844, 11.698, 18.306], [5.201, 16.407, 18.29], [6.733, 14.232, 18.316], [8.716, 18.783, 18.035], [7.788, 2.509, 18.44], [4.183, 0.285, 18.408], [6.094, 4.824, 18.434], [7.721, 9.494, 18.419], [4.311, 7.116, 18.408], [6.303, 11.732, 18.129], [7.838, 16.452, 18.409], [4.053, 14.19, 18.137], [6.144, 18.742, 18.413], [6.906, 3.674, 20.438], [8.598, 1.336, 20.459], [5.134, 5.972, 20.426], [6.821, 10.651, 20.395], [8.677, 8.31, 20.394], [5.158, 12.936, 20.19], [6.858, 17.555, 20.424], [8.67, 15.228, 20.389], [5.168, 19.909, 20.377], [6.007, 1.357, 20.39], [7.809, 19.841, 20.312], [4.279, 3.659, 20.372], [6.093, 8.247, 20.232], [7.72, 6.025, 20.344], [4.239, 10.624, 20.473], [6.03, 15.251, 20.474], [7.765, 12.931, 20.263], [4.231, 17.617, 20.283], [5.154, 2.51, 22.441], [6.893, 0.191, 22.441], [8.632, 4.828, 22.441], [5.154, 9.465, 22.441], [6.893, 7.147, 22.441], [8.632, 11.784, 22.441], [5.154, 16.421, 22.441], [6.893, 14.102, 22.441], [8.632, 18.739, 22.441], [7.762, 2.51, 22.441], [4.285, 0.191, 22.441], [6.024, 4.828, 22.441], [7.762, 9.465, 22.441], [4.285, 7.147, 22.441], [6.024, 11.784, 22.441], [7.762, 16.42, 22.441], [4.285, 14.102, 22.441], [6.024, 18.739, 22.441], [6.893, 3.669, 24.496], [8.632, 1.351, 24.496], [5.154, 5.988, 24.496], [6.893, 10.624, 24.496], [8.632, 8.306, 24.496], [5.154, 12.943, 24.496], [6.893, 17.58, 24.496], [8.632, 15.261, 24.496], [5.154, 19.898, 24.496], [6.024, 1.35, 24.496], [7.762, 19.898, 24.496], [4.285, 3.669, 24.496], [6.024, 8.306, 24.496], [7.762, 5.988, 24.496], [4.285, 10.624, 24.496], [6.024, 15.261, 24.496], [7.762, 12.943, 24.496], [4.285, 17.58, 24.496]]}, "structure_relaxed_by_DFT": {"cell_angstrom": [[5.217, 0.0, 0.0], [0.0, 20.866, 0.0], [0.0, 0.0, 29.996]], "elements": ["O", "O", "O", "O", "O", "O", "O", "O", "Ca", "Ca", "Ca", "Ca", "W", "W", "W", "W", "O", "O", "O", "O", "O", "O", "O", "O", "O", "O", "O", "O", "O", "O", "O", "O", "Ca", "Ca", "Ca", "Ca", "W", "W", "W", "W", "O", "O", "O", "O", "O", "O", "O", "O", "O", "O", "O", "O", "O", "O", "O", "O", "Ca", "Ca", "Ca", "Ca", "W", "W", "W", "W", "O", "O", "O", "O", "O", "O", "O", "O", "O", "O", "O", "O", "O", "O", "O", "O", "Ca", "Ca", "Ca", "Ca", "W", "W", "W", "W", "O", "O", "O", "O", "O", "O", "O", "O", "Zn", "Zn", "Zn", "Zn", "Zn", "Zn", "Zn", "Zn", "Zn", "Cu", "Cu", "Cu", "Cu", "Cu", "Cu", "Cu", "Cu", "Cu", "Zn", "Zn", "Zn", "Zn", "Zn", "Zn", "Zn", "Zn", "Zn", "Cu", "Cu", "Cu", "Cu", "Cu", "Cu", "Cu", "Cu", "Cu", "Zn", "Zn", "Zn", "Zn", "Zn", "Zn", "Zn", "Zn", "Zn", "Cu", "Cu", "Cu", "Cu", "Cu", "Cu", "Cu", "Cu", "Cu", "Zn", "Zn", "Zn", "Zn", "Zn", "Zn", "Zn", "Zn", "Zn", "Cu", "Cu", "Cu", "Cu", "Cu", "Cu", "Cu", "Cu", "Cu"], "positions_angstrom": [[4.069, 0.885, 5.5], [4.069, 6.101, 5.5], [4.069, 11.318, 5.5], [4.069, 16.534, 5.5], [1.153, 4.341, 5.501], [1.153, 9.557, 5.501], [1.153, 14.774, 5.501], [1.153, 19.99, 5.501], [2.61, 2.612, 6.505], [2.61, 7.829, 6.505], [2.61, 13.045, 6.505], [2.61, 18.262, 6.505], [0.002, 0.004, 6.503], [0.002, 5.221, 6.503], [0.002, 10.437, 6.503], [0.002, 15.654, 6.503], [4.304, 3.931, 7.402], [4.304, 9.147, 7.402], [4.304, 14.364, 7.402], [4.304, 19.58, 7.402], [0.915, 1.295, 7.402], [0.915, 6.512, 7.402], [0.915, 11.728, 7.402], [0.915, 16.945, 7.402], [3.473, 1.25, 8.287], [3.473, 6.466, 8.287], [3.473, 11.683, 8.287], [3.473, 16.899, 8.287], [1.745, 3.975, 8.285], [1.745, 9.191, 8.285], [1.745, 14.408, 8.285], [1.745, 19.624, 8.285], [0.001, 2.611, 9.237], [0.001, 7.827, 9.237], [0.001, 13.044, 9.237], [0.001, 18.26, 9.237], [2.61, 0.003, 9.245], [2.61, 5.219, 9.245], [2.61, 10.436, 9.245], [2.61, 15.652, 9.245], [3.867, 4.403, 10.221], [3.867, 9.62, 10.221], [3.867, 14.836, 10.221], [3.867, 20.053, 10.221], [1.349, 0.814, 10.221], [1.349, 6.03, 10.221], [1.349, 11.247, 10.221], [1.349, 16.463, 10.221], [1.393, 3.433, 11.088], [1.387, 8.658, 11.094], [1.372, 13.858, 11.133], [1.374, 19.072, 11.125], [3.824, 1.781, 11.087], [3.844, 7.012, 11.122], [3.843, 12.223, 11.127], [3.832, 17.427, 11.094], [-0.017, -0.008, 12.065], [0.018, 5.226, 12.062], [0.012, 10.447, 12.074], [-0.011, 15.638, 12.077], [2.609, 2.608, 12.098], [2.618, 7.854, 12.106], [2.61, 13.041, 12.126], [2.602, 18.232, 12.108], [1.684, 1.377, 13.034], [1.752, 6.605, 13.072], [1.73, 11.812, 13.096], [1.679, 17.024, 13.062], [3.532, 3.843, 13.031], [3.543, 9.061, 13.064], [3.486, 14.272, 13.095], [3.465, 19.481, 13.077], [0.964, 3.912, 13.833], [0.995, 9.12, 13.833], [0.904, 14.35, 13.951], [0.848, 19.587, 13.958], [4.25, 1.313, 13.838], [4.368, 6.505, 13.952], [4.309, 11.731, 13.932], [4.229, 16.962, 13.833], [2.573, 0.019, 14.874], [2.646, 5.201, 14.863], [2.64, 10.424, 14.925], [2.58, 15.658, 14.929], [-0.002, 2.615, 14.674], [0.104, 7.827, 14.748], [-0.002, 13.034, 14.813], [-0.097, 18.256, 14.749], [1.119, 1.757, 15.726], [1.301, 7.055, 15.817], [1.139, 12.185, 15.87], [1.012, 17.358, 15.774], [4.094, 3.477, 15.724], [4.225, 8.73, 15.784], [4.061, 13.863, 15.872], [3.919, 19.012, 15.827], [5.19, 2.524, 18.265], [6.899, 0.196, 18.25], [8.621, 4.848, 18.237], [5.128, 9.504, 18.215], [6.949, 7.132, 18.04], [8.841, 11.703, 18.262], [5.193, 16.414, 18.232], [6.723, 14.219, 18.272], [8.688, 18.77, 18.052], [7.802, 2.504, 18.404], [4.268, 0.245, 18.392], [6.028, 4.847, 18.398], [7.723, 9.497, 18.376], [4.315, 7.118, 18.394], [6.29, 11.727, 18.161], [7.818, 16.438, 18.366], [4.054, 14.189, 18.164], [6.107, 18.749, 18.395], [6.897, 3.68, 20.38], [8.626, 1.339, 20.406], [5.132, 5.978, 20.396], [6.843, 10.641, 20.371], [8.658, 8.317, 20.35], [5.158, 12.941, 20.164], [6.878, 17.559, 20.374], [8.659, 15.247, 20.366], [5.184, 19.91, 20.361], [6.037, 1.353, 20.341], [7.816, 19.855, 20.308], [4.268, 3.674, 20.322], [6.065, 8.264, 20.215], [7.722, 6.024, 20.328], [4.252, 10.622, 20.423], [6.028, 15.263, 20.423], [7.766, 12.939, 20.223], [4.258, 17.614, 20.256], [5.154, 2.51, 22.4], [6.893, 0.192, 22.4], [8.632, 4.828, 22.4], [5.154, 9.465, 22.4], [6.893, 7.147, 22.4], [8.632, 11.784, 22.4], [5.154, 16.421, 22.4], [6.893, 14.102, 22.4], [8.632, 18.739, 22.4], [7.762, 2.51, 22.4], [4.284, 0.192, 22.4], [6.023, 4.828, 22.4], [7.762, 9.465, 22.4], [4.284, 7.147, 22.4], [6.023, 11.784, 22.4], [7.762, 16.421, 22.4], [4.284, 14.102, 22.4], [6.023, 18.739, 22.4], [6.893, 3.669, 24.455], [8.632, 1.351, 24.455], [5.154, 5.988, 24.455], [6.893, 10.625, 24.455], [8.632, 8.306, 24.455], [5.154, 12.943, 24.455], [6.893, 17.58, 24.455], [8.632, 15.262, 24.455], [5.154, 19.898, 24.455], [6.023, 1.351, 24.455], [7.762, 19.898, 24.455], [4.284, 3.669, 24.455], [6.023, 8.306, 24.455], [7.762, 5.988, 24.455], [4.284, 10.625, 24.455], [6.023, 15.262, 24.455], [7.762, 12.943, 24.455], [4.284, 17.58, 24.455]]}, "run_times": ["search of a film's placings with PET-MAD (168 atoms): 247 s on 16 vCPUs (AMD EPYC).", "r²SCAN+rVV10 relaxation of a slab, 5 runs (72 to 168 atoms): 52 to 794 s each on 16 vCPUs (AMD EPYC, Intel Xeon).", "r²SCAN+rVV10 levels of a slab (168 atoms): 239 s on 16 vCPUs (AMD EPYC)."]}